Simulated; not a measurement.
{"formula": "RaAl(BO3)F2", "space_group": "P6_3/m", "property": "band gap", "method": {"name": "HSE06, without phonons or spin–orbit coupling, but for the values that name the coupling", "program": "dft"}, "notes": ["The change that spin–orbit coupling makes to the gap is from HSE06 made self-consistent with it.", "The remaining notes are on the crystal's structure and ground state.", "Nearly all the compounds of Ra from which the hull is built are copies of like elements' compounds, so a missing competing phase is likelier than usual."], "structure": {"cell": {"a": 4.945, "c": 9.662}, "sites": [["Ra", "2b", 0, 0, 0], ["Al", "2c", "1/3", "2/3", 0.25], ["B", "2d", "2/3", "1/3", 0.25], ["O", "6h", 0.3908, 0.054, 0.25], ["F", "4f", "1/3", "2/3", 0.059]], "relaxed_in": "r²SCAN", "starting_structure": "a guess, made by putting other elements into another crystal's structure, with its cell estimated from like compounds, by learned potentials and a fit to DFT's volumes"}, "values": {"band_gap_eV": 7.74, "gap_type": "indirect", "valence_top_at": "H", "conduction_bottom_at": "Γ", "least_direct_gap_eV": 7.93, "least_direct_gap_at": "Γ", "band_gap_with_spin_orbit_eV": 7.7, "least_direct_gap_with_spin_orbit_eV": 7.86}, "ground_state": {"method": "r²SCAN", "program": "dft", "energy_above_hull_meV_per_atom": 0, "band_gap_eV": 6.67, "band_gap_with_spin_orbit_eV": 6.65, "magnetic_order": "none"}, "notes_on_the_results": {"on_the_method": {"known_error": "In our tests on 19 crystals other than halides to which it gave over 6 eV, HSE06 missed the measured gap, mostly an edge of absorption, by 0.65 eV on average, and was usually too narrow."}}, "run_times": {"this_property": ["HSE06 single point with band energies, 2 runs (16 atoms, 32 k-points): 22 s (bands at 1 k-point) and 33 s (bands at 3 k-points) on 16 vCPUs (Intel Xeon).", "HSE06+SOC single point with band energies (16 atoms, 32 k-points, bands at 1 k-point): 5.1 min on 32 vCPUs (Intel Xeon).", "Together these used 3.0 vCPU-hours."]}}